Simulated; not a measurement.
{"subject": "A step of wet etching: the Ge–Ge bond of Ge(GeH₃)₃–GeH₃, attacked in water by NH₂O⁻, with 3 further water molecules", "context": "The cluster is a free molecule that stands for one site of germanium, with no lattice to hold it. The etchant is met in alkalis with hydroxylamine. Clusters and etchants are crossed systematically, so this needn't be a workable etch, and one step's rate isn't a film's etch rate.", "cluster_smiles": "[GeH3][Ge:1]([GeH3])([GeH3])[GeH3:2]", "etchant_smiles": "[O-:3]N", "numbered_atoms": "1 is the centre, 2 leaves it, and 3 or an atom like it attacks. Protons on N, O, S and halogens are free to move, so the names are of the starting forms.", "total_charge": -1, "method": {"search": "A learned potential (OrbMol-v2), with a correction for the solvent that we fitted to DFT, searched at random for the complexes, intermediates and saddles, with protons passing directly or by way of the other molecules. It kept only paths on which the named etchant breaks the named bond, though a water may bind the centre too, and which leave the cluster's other bonds whole. So an attack by another of the molecules, on another bond or on a capping group may be faster. Most of that search ran on a quicker network that we taught to copy the potential, which then refined the lowest. All structures are closed shells, so no path by way of radicals, or of the solid's own electrons and holes, was searched.", "structures_and_vibrations": "B3LYP-D4 in PySCF, in a C-PCM continuum of water with SMD's radii (but at least 2 Å for metals), then converged the lowest candidates, followed each saddle downhill to both its ends by relaxations in short steps, and gave the vibrations, by differences of its forces. Its basis is def2-SVP on H to F, and def2-TZVP on heavier atoms without the main groups' f functions, with diffuse functions on N, chalcogens and halogens. Every structure, vibration and energy here is from DFT or beyond. ", "energies": "Final energies are single points by PySCF, in the def2-TZVPD basis with density fitting, in SMD's continuum of water at 25 °C, with SMD18's radii for Br and I and at least 2 Å for each metal. Elements past Kr have def2's scalar-relativistic core potentials, and there is no other relativity, no spin–orbit coupling and no counterpoise correction. The second continuum is C-PCM, with 1.2 times the van der Waals radii (1.32 Å for H, and at least 2.4 Å for metals) and no surface tensions. The values in a vacuum are on the same structures. There most ions with two or more negative charges don't bind their last electrons, which only the basis holds in.", "charges_and_bond_orders": "Charges, Wiberg's bond orders (both in intrinsic atomic orbitals) and frontier levels are ωB97M-V's in SMD. Atoms are numbered by their lines in that point's own structure, and angles are in degrees.", "free_energies": "A free energy adds to each method's energy the zero-point and thermal terms of a rigid rotor and harmonic oscillator, with Grimme's free-rotor entropy for soft modes, at 1 mol/L. Each state is the lowest arrangement that was found for it, with no symmetry number or entropy of conformers, so values are for one bond. Changes of conformer and of hydrogen bonds, the moves of protons away from an intermediate's centre or within the reactants' and products' complexes, and a metal's uptake of water are all taken to be fast.", "barriers_and_rates": "The barrier is the largest rise in free energy along the path, from the separate reactants, their complex, or any intermediate that is reached before that rise's top. B3LYP-D4, with estimated thermal terms, judges which minima off the path are so reached. But where such a minimum seemed deep enough to raise the barrier, and its way in lay within about 30 kJ/mol of that top, ωB97M-V at 25 °C settles it for all methods. Every method's barrier is along the path that is lowest by ωB97M-V, which needn't be its own lowest. Rates are Eyring's, with no tunnelling or recrossing. The continuum is that of pure water at 25 °C at every temperature, which is a rough stand-in for a hot or concentrated bath, and its own entropy is counted in the energy. Bringing molecules together costs a gas's entropy here, so a barrier from the separate reactants probably grows too fast with temperature, by roughly 15 kJ/mol in 100 K, and these rates give no reliable activation energy."}, "known_errors": "These calculations missed their check against measurements, in every method. On 31 measured rates of molecules in water, ωB97M-V's barriers are 13 kJ/mol (17%) off on average, which is over a hundredfold in rate. It orders 49 of 53 clearly different pairs of molecules' rates rightly, but its differences are about as far off as the measured ones are large. Against 19 etch rates of Si, Ge and their compounds, each taken as one site's barrier, it's 27 kJ/mol (30%) off, and orders only 16 of 21 clear pairs rightly, so it doesn't predict selectivities. Its 22 activation energies are 30 kJ/mol (51%) too low on average. No molecule tested an oxidation, fluoride's attack on Si, or any bond of Si or Ge but Si–O, and nothing tested HfO₂, ZrO₂, a low-k film or any III–V compound but AlN. For bonds of Ge, ωB97M-V rightly makes SiGe slower than Si in TMAH, but with a barrier 40 kJ/mol (46%) too high. That of Ge in H₂O₂ is 57 (83%) too high, which wrongly makes it slower than Si there, though it really etches far faster. In our own tests, three new searches in place of the one, with an earlier and less thorough way of following them up, moved 102 barriers by 4 kJ/mol (6%) on average, 13 of them by over 10, and by at most 26. Converging and vibrating the structures again in a triple-zeta basis on every atom moved 21 smaller cases' barriers by 1.2 kJ/mol (1.4%) on average, and by at most 4. The forces leave out the grid's response. Adding it, on a finer grid, moved 34 structures' free energies by 0.3 kJ/mol on average (0.4% of a typical barrier), and by at most 3.", "separate_reactants": {"about": "The zero of every level is the cluster alone at 1 mol/L, and the etchant together with its waters at 1 mol/L, each in the continuum. The etchant's waters are arranged as in a further search, for forms with fewer hydrogen bonds, whose softer vibrations lower the free energy. ", "cluster": {"centre": "Ge2", "centre's_charge": -0.1, "centre's_neighbours": [{"atoms": "Ge2–Ge5", "group": "GeH₃, which leaves", "length_ang": 2.438, "bond_order": 0.98, "charge": 0.29}, {"atoms": "Ge2–Ge1", "group": "GeH₃", "length_ang": 2.438, "bond_order": 0.98, "charge": 0.29, "angle_from_the_leaving_atom": 110}, {"atoms": "Ge2–Ge3", "group": "GeH₃", "length_ang": 2.438, "bond_order": 0.98, "charge": 0.29, "angle_from_the_leaving_atom": 110}, {"atoms": "Ge2–Ge4", "group": "GeH₃", "length_ang": 2.438, "bond_order": 0.98, "charge": 0.29, "angle_from_the_leaving_atom": 109}], "highest_filled_eV": -9.221, "lowest_empty_eV": 1.117}, "etchant_with_its_waters": {"molecules": "H₂NO⁻ + 3 H₂O", "highest_filled_eV": -8.154, "imaginary_modes_counted_as_real_per_cm": ["20i"]}}, "mechanism": "direct: no adduct of the new group was found to lie on the path", "lowest_path_found": [{"point": "the reactants' complex", "molecules": "Ge₅H₁₂ + H₂NO⁻ + 3 H₂O", "free_energy_at_25_C_kJ_per_mol": {"ωB97M-V": 32.3, "PBE0-D3(BJ)": 32.0, "r²SCAN-D4": 31.9, "LC-ωPBE-D3(BJ)": 33.2, "ωB97M-V in C-PCM": 48.8}, "energy_without_thermal_terms_by_ωB97M-V_kJ_per_mol": -35.2, "centre": "Ge2", "centre's_charge": -0.1, "centre's_neighbours": [{"atoms": "Ge2–Ge5", "group": "GeH₃, which leaves", "length_ang": 2.44, "bond_order": 0.98, "charge": 0.29}, {"atoms": "Ge2–Ge1", "group": "GeH₃", "length_ang": 2.441, "bond_order": 0.98, "charge": 0.29, "angle_from_the_leaving_atom": 112}, {"atoms": "Ge2–Ge3", "group": "GeH₃", "length_ang": 2.443, "bond_order": 0.98, "charge": 0.28, "angle_from_the_leaving_atom": 107}, {"atoms": "Ge2–Ge4", "group": "GeH₃", "length_ang": 2.44, "bond_order": 0.98, "charge": 0.29, "angle_from_the_leaving_atom": 112}]}, {"point": "held point 1", "what": "No lower saddle was found for this part, in which Ge2–O6 forms and Ge2–Ge5 breaks. In its place this is the structure relaxed with Ge2–Ge5 held apart, from which DFT falls to the bonded side when it's let go.", "force_left_on_that_bond_eV_per_ang": 0.09, "free_energy_at_25_C_kJ_per_mol": {"ωB97M-V": 95.9, "PBE0-D3(BJ)": 111.6, "r²SCAN-D4": 108.2, "LC-ωPBE-D3(BJ)": 119.6, "ωB97M-V in C-PCM": 105.6}, "energy_without_thermal_terms_by_ωB97M-V_kJ_per_mol": 35.0, "centre": "Ge2", "centre's_charge": 0.41, "centre's_neighbours": [{"atoms": "Ge2–Ge5", "group": "GeH₃, which leaves", "length_ang": 4.397, "bond_order": 0, "charge": -0.45}, {"atoms": "Ge2–Ge1", "group": "GeH₃", "length_ang": 2.445, "bond_order": 0.97, "charge": 0.28, "angle_from_the_leaving_atom": 91}, {"atoms": "Ge2–Ge3", "group": "GeH₃", "length_ang": 2.447, "bond_order": 0.96, "charge": 0.27, "angle_from_the_leaving_atom": 74}, {"atoms": "Ge2–Ge4", "group": "GeH₃", "length_ang": 2.451, "bond_order": 0.96, "charge": 0.26, "angle_from_the_leaving_atom": 69}, {"atoms": "Ge2–O6", "group": "O(N)", "length_ang": 1.883, "bond_order": 0.66, "charge": -0.58, "hydrogen_bonds_accepted": 1, "angle_from_the_leaving_atom": 169}], "other_imaginary_modes_counted_as_real_per_cm": ["54i", "8i"]}, {"point": "intermediate 1", "what": "an intermediate with the bond broken and a new group on the centre", "molecules": "Ge₄H₁₁NO + GeH₃⁻ + 3 H₂O", "free_energy_at_25_C_kJ_per_mol": {"ωB97M-V": 88.6, "PBE0-D3(BJ)": 101.4, "r²SCAN-D4": 97.2, "LC-ωPBE-D3(BJ)": 112.2, "ωB97M-V in C-PCM": 88.7}, "energy_without_thermal_terms_by_ωB97M-V_kJ_per_mol": 25.7, "centre": "Ge2", "centre's_charge": 0.42, "centre's_neighbours": [{"atoms": "Ge2–Ge5", "group": "GeH₃, which leaves", "length_ang": 4.681, "bond_order": 0, "charge": -0.43}, {"atoms": "Ge2–Ge1", "group": "GeH₃", "length_ang": 2.446, "bond_order": 0.96, "charge": 0.28, "angle_from_the_leaving_atom": 65}, {"atoms": "Ge2–Ge3", "group": "GeH₃", "length_ang": 2.447, "bond_order": 0.96, "charge": 0.27, "angle_from_the_leaving_atom": 63}, {"atoms": "Ge2–Ge4", "group": "GeH₃", "length_ang": 2.446, "bond_order": 0.96, "charge": 0.27, "angle_from_the_leaving_atom": 171}, {"atoms": "Ge2–O6", "group": "O(N)", "length_ang": 1.877, "bond_order": 0.66, "charge": -0.55, "hydrogen_bonds_accepted": 2, "angle_from_the_leaving_atom": 84}], "imaginary_modes_counted_as_real_per_cm": ["22i"]}, {"point": "saddle 1", "what": "Between the two ends of its descents, H27 moves from O9 to Ge5.", "unstable_mode_per_cm": "1277i", "that_mode_mostly_changes": ["O9–H27", "Ge5–H27"], "free_energy_at_25_C_kJ_per_mol": {"ωB97M-V": 138.6, "PBE0-D3(BJ)": 140.5, "r²SCAN-D4": 129.3, "LC-ωPBE-D3(BJ)": 150.5, "ωB97M-V in C-PCM": 145.6}, "energy_without_thermal_terms_by_ωB97M-V_kJ_per_mol": 83.4, "centre": "Ge2", "centre's_charge": 0.41, "centre's_neighbours": [{"atoms": "Ge2–Ge5", "group": "GeH₄, which leaves", "length_ang": 4.524, "bond_order": 0, "charge": -0.02}, {"atoms": "Ge2–Ge1", "group": "GeH₃", "length_ang": 2.44, "bond_order": 0.97, "charge": 0.29, "angle_from_the_leaving_atom": 88}, {"atoms": "Ge2–Ge3", "group": "GeH₃", "length_ang": 2.45, "bond_order": 0.95, "charge": 0.26, "angle_from_the_leaving_atom": 71}, {"atoms": "Ge2–Ge4", "group": "GeH₃", "length_ang": 2.45, "bond_order": 0.96, "charge": 0.26, "angle_from_the_leaving_atom": 152}, {"atoms": "Ge2–O6", "group": "O(N)", "length_ang": 1.877, "bond_order": 0.68, "charge": -0.56, "hydrogen_bonds_accepted": 1, "angle_from_the_leaving_atom": 50}], "other_changing_bonds": [{"atoms": "Ge5–H27", "length_ang": 1.75, "bond_order": 0.67}, {"atoms": "O9–H27", "length_ang": 1.375, "bond_order": 0.29}], "other_imaginary_modes_counted_as_real_per_cm": ["20i"]}, {"point": "the products' complex", "molecules": "Ge₄H₁₂NO₂⁻ + GeH₄ + 2 H₂O", "free_energy_at_25_C_kJ_per_mol": {"ωB97M-V": 61.0, "PBE0-D3(BJ)": 81.6, "r²SCAN-D4": 67.1, "LC-ωPBE-D3(BJ)": 71.9, "ωB97M-V in C-PCM": 67.5}, "energy_without_thermal_terms_by_ωB97M-V_kJ_per_mol": 3.7, "centre": "Ge2", "centre's_charge": 0.49, "centre's_neighbours": [{"atoms": "Ge2–Ge5", "group": "GeH₄, which leaves", "length_ang": 4.593, "bond_order": 0, "charge": 0.38}, {"atoms": "Ge2–Ge1", "group": "GeH₃", "length_ang": 2.443, "bond_order": 0.94, "charge": 0.24}, {"atoms": "Ge2–Ge3", "group": "GeH₃", "length_ang": 2.447, "bond_order": 0.94, "charge": 0.23}, {"atoms": "Ge2–Ge4", "group": "GeH₃", "length_ang": 2.448, "bond_order": 0.94, "charge": 0.23}, {"atoms": "Ge2–O6", "group": "O(N)", "length_ang": 2.119, "bond_order": 0.37, "charge": -0.63, "hydrogen_bonds_accepted": 1}, {"atoms": "Ge2–O9", "group": "OH", "length_ang": 2.024, "bond_order": 0.47, "charge": -0.99, "hydrogen_bonds_accepted": 0}]}], "barrier": {"at_25_C_kJ_per_mol": {"ωB97M-V": 138.6, "PBE0-D3(BJ)": 140.5, "r²SCAN-D4": 129.3, "LC-ωPBE-D3(BJ)": 150.5, "ωB97M-V in C-PCM": 145.6}, "range_over_the_methods_kJ_per_mol": 21.2, "that_range_as_percent_of_ωB97M-V's_barrier": 15, "by_ωB97M-V_it_runs": "from the separate reactants to saddle 1", "its_parts_by_ωB97M-V_kJ_per_mol": {"energy_in_a_vacuum": 81.9, "the_continuum": 1.6, "zero_point_energy": -4.4, "thermal_enthalpy": -2.0, "minus_T_times_entropy": 61.6}, "the_same_rise_by_the_structures'_B3LYP-D4_kJ_per_mol": 137.9}, "rates": [{"celsius": 25, "barrier_by_ωB97M-V_kJ_per_mol": 138.6, "log10_of_the_rate_per_second_with_1_mol_per_L_of_etchant": {"ωB97M-V": -11.5, "PBE0-D3(BJ)": -11.8, "r²SCAN-D4": -9.9, "LC-ωPBE-D3(BJ)": -13.6, "ωB97M-V in C-PCM": -12.7}, "log10_of_the_dilute_rate_constant_from_the_separate_reactants_by_ωB97M-V_L_per_mol_s": -11.5}, {"celsius": 80, "barrier_by_ωB97M-V_kJ_per_mol": 149.7, "log10_of_the_rate_per_second_with_1_mol_per_L_of_etchant": {"ωB97M-V": -9.3, "PBE0-D3(BJ)": -9.6, "r²SCAN-D4": -7.9, "LC-ωPBE-D3(BJ)": -11.0, "ωB97M-V in C-PCM": -10.3}}], "net_reaction": {"about": "That bond's reaction with the neutral reagent, between separate molecules in the continuum with no explicit water, each at 1 mol/L but for water, which is pure. Against eight measured equilibria, ωB97M-V's net reactions are 28 kJ/mol (109%) too favourable for the four in which HF replaces a borate's OH, and 6 (47%) off on average for the rest.", "smiles": "NO + [GeH3][Ge]([GeH3])([GeH3])[GeH3] >> N[O][Ge]([GeH3])([GeH3])[GeH3] + [GeH4]", "free_energy_at_25_C_kJ_per_mol": {"ωB97M-V": 26.5, "PBE0-D3(BJ)": 40.6, "r²SCAN-D4": 26.1, "LC-ωPBE-D3(BJ)": 34.6, "ωB97M-V in C-PCM": 28.2}, "energy_without_thermal_terms_by_ωB97M-V_kJ_per_mol": 37.2}, "starts_in_the_search": 9101, "series": ["Ge–GeH₃, with H or GeH₃ on the centre, in which what changes is the number of GeH₃ groups on the centre", "Ge–GeH₃, with OH or GeH₃ on the centre, in which what changes is the number of GeH₃ groups on the centre", "Ge–GeH₃, with F or GeH₃ on the centre, in which what changes is the number of GeH₃ groups on the centre", "Ge–GeH₃, with GeH₃ or OGeH₃ on the centre, in which what changes is the number of OGeH₃ groups on the centre", "Ge(GeH₃)₃–GeH₃ with each etchant"], "structures_ang": {"the separate cluster": ["Ge 1.900 -1.438 0.512", "Ge -0.003 -0.001 0.003", "Ge -2.070 -1.262 0.287", "Ge 0.167 0.778 -2.301", "Ge 0.001 1.920 1.503", "H 1.839 -1.941 1.971", "H 1.923 -2.671 -0.418", "H 3.230 -0.673 0.327", "H -2.196 -1.788 1.734", "H -2.112 -2.474 -0.669", "H -3.300 -0.376 -0.009", "H 0.114 -0.409 -3.287", "H -0.993 1.739 -2.645", "H 1.496 1.531 -2.528", "H 1.305 2.733 1.352", "H -1.187 2.859 1.193", "H -0.115 1.471 2.976"], "the reactants' complex": ["Ge 0.987 -0.687 1.995", "Ge -1.096 0.379 1.297", "Ge -2.452 0.742 3.296", "Ge -0.647 2.565 0.311", "Ge -2.394 -1.045 -0.199", "O 0.948 -0.302 -1.868", "N 2.167 0.441 -1.887", "O -0.908 0.919 -3.160", "O 1.389 -2.758 -1.266", "O 3.985 -1.508 -1.295", "H 2.190 -0.182 1.175", "H 1.266 -0.384 3.484", "H 0.902 -2.222 1.838", "H -2.767 -0.594 4.007", "H -3.797 1.419 2.950", "H -1.712 1.651 4.303", "H -1.727 2.928 -0.733", "H 0.728 2.619 -0.385", "H -0.662 3.658 1.404", "H -3.459 -0.208 -0.940", "H -3.135 -2.116 0.635", "H -1.533 -1.774 -1.245", "H 2.063 1.221 -1.226", "H 2.245 0.888 -2.808", "H -1.407 1.440 -2.514", "H -0.179 0.445 -2.615", "H 1.201 -1.768 -1.488", "H 1.090 -2.872 -0.352", "H 3.420 -0.702 -1.517", "H 3.294 -2.193 -1.198"], "held point 1": ["Ge 0.822 -2.295 -2.106", "Ge 0.059 -0.343 -0.848", "Ge -2.211 -0.629 0.019", "Ge 1.842 0.602 0.544", "Ge 0.437 -2.561 2.930", "O -0.136 0.891 -2.256", "N -0.509 2.197 -1.792", "O -1.326 1.155 2.987", "O -0.832 3.044 0.929", "O 2.164 0.883 -3.758", "H 0.756 -3.549 -1.213", "H -0.071 -2.518 -3.344", "H 2.279 -2.099 -2.578", "H -2.905 0.731 0.217", "H -3.013 -1.434 -1.027", "H -2.214 -1.406 1.346", "H 1.421 0.885 1.993", "H 3.034 -0.378 0.553", "H 2.307 1.919 -0.113", "H 1.130 -2.993 4.320", "H -0.036 -1.138 3.529", "H -0.960 -3.268 3.302", "H 0.213 2.830 -2.154", "H -1.365 2.429 -2.305", "H -2.249 0.866 2.920", "H -0.825 0.321 3.101", "H -0.729 2.637 0.034", "H -0.966 2.302 1.553", "H 2.551 0.019 -3.551", "H 1.329 0.901 -3.232"], "intermediate 1": ["Ge 1.562 -1.323 -0.830", "Ge -0.598 -1.251 0.314", "Ge -0.586 -0.918 2.738", "Ge -2.082 -3.058 -0.404", "Ge 2.619 1.698 2.006", "O -1.370 0.306 -0.396", "N -2.701 0.501 0.117", "O -0.977 0.528 -3.142", "O 1.219 2.286 -2.742", "O 0.182 2.577 -0.232", "H 2.504 -2.256 -0.043", "H 2.199 0.072 -0.934", "H 1.372 -1.900 -2.248", "H 0.543 -1.748 3.377", "H -0.377 0.572 3.068", "H -1.931 -1.381 3.338", "H -3.374 -3.101 0.436", "H -1.357 -4.411 -0.254", "H -2.459 -2.862 -1.887", "H 2.754 1.947 3.587", "H 2.611 0.102 2.145", "H 4.203 1.780 1.746", "H -2.692 1.446 0.514", "H -3.298 0.553 -0.714", "H -0.198 1.126 -3.120", "H -1.187 0.406 -2.190", "H 0.909 2.435 -1.811", "H 1.997 1.716 -2.647", "H 0.885 2.396 0.446", "H -0.372 1.761 -0.238"], "saddle 1": ["Ge 0.219 -3.076 -0.428", "Ge 1.260 -0.933 -0.954", "Ge 0.572 0.063 -3.084", "Ge 3.696 -0.951 -0.700", "Ge -2.814 0.961 -0.423", "O 0.595 0.142 0.435", "N 0.957 1.517 0.476", "O -0.721 -0.932 2.623", "O -2.544 1.055 2.685", "O -0.411 2.731 2.649", "H -1.315 -2.946 -0.427", "H 0.639 -4.097 -1.504", "H 0.692 -3.577 0.949", "H 0.660 1.600 -3.016", "H -0.862 -0.345 -3.466", "H 1.543 -0.435 -4.175", "H 4.306 0.433 -1.003", "H 4.084 -1.361 0.736", "H 4.290 -1.974 -1.689", "H -1.757 1.824 -1.196", "H -2.602 -0.445 -1.084", "H -4.147 1.423 -1.116", "H 0.659 1.943 -0.409", "H 1.981 1.573 0.500", "H -0.214 -0.574 1.862", "H -1.455 -0.272 2.735", "H -2.736 1.025 1.324", "H -3.426 1.132 3.079", "H -1.233 2.180 2.725", "H 0.086 2.318 1.898"], "the products' complex": ["Ge -1.004 1.350 -2.041", "Ge -1.531 -0.086 -0.136", "Ge -1.170 -2.501 -0.305", "Ge -2.455 0.905 1.902", "Ge 2.642 -1.075 -1.780", "O 0.452 0.277 0.520", "N 0.925 -0.365 1.692", "O 3.527 0.469 1.776", "O -3.383 -0.288 -0.924", "O 0.741 2.877 0.908", "H -1.978 2.552 -2.090", "H 0.429 1.922 -2.044", "H -1.192 0.574 -3.367", "H -1.184 -2.911 -1.796", "H 0.149 -3.037 0.300", "H -2.330 -3.266 0.379", "H -1.430 1.167 3.031", "H -3.106 2.266 1.559", "H -3.574 0.016 2.498", "H 3.092 0.352 -1.425", "H 1.231 -1.047 -2.385", "H 3.623 -1.666 -2.813", "H 0.290 -0.137 2.467", "H 0.841 -1.378 1.552", "H 2.573 0.145 1.796", "H 3.732 0.540 0.832", "H 2.656 -1.954 -0.520", "H -3.927 -0.854 -0.356", "H 0.725 3.263 0.021", "H 0.639 1.890 0.749"]}, "run_times": ["search by a learned potential (OrbMol-v2) plus a model of solvation (30 atoms): 776 s on 32 vCPUs (AMD EPYC).", "convergence of saddles, with the descents to their ends, by B3LYP-D4 in C-PCM water, in PySCF, 2 runs (30 atoms): 1,468 to 2,033 s each on 16 vCPUs (AMD EPYC, Intel Xeon).", "relaxation of the lowest candidates by B3LYP-D4 in C-PCM water, in PySCF, 3 runs (30 atoms): 936 to 1,017 s each on 16 vCPUs (AMD EPYC).", "vibrations by B3LYP-D4 in C-PCM water, in PySCF, 5 runs (30 atoms): 1,131 to 1,603 s each on 32 vCPUs (AMD EPYC).", "search by a learned potential (OrbMol-v2) plus a model of solvation, 3 runs (13 to 17 atoms): 38 to 217 s each on 16 vCPUs (AMD EPYC, Intel Xeon).", "relaxation of the lowest candidates by B3LYP-D4 in C-PCM water, in PySCF, 2 runs (17 atoms): 110 to 256 s each on 8 vCPUs (AMD EPYC, Intel Xeon).", "vibrations by B3LYP-D4 in C-PCM water, in PySCF, 2 runs (17 atoms): 377 to 482 s each on 16 vCPUs (AMD EPYC, Intel Xeon).", "relaxation of the lowest candidates by B3LYP-D4 in C-PCM water, in PySCF, 3 runs (5 to 13 atoms): 22 to 147 s each on 4 vCPUs (AMD EPYC).", "vibrations by B3LYP-D4 in C-PCM water, in PySCF, 3 runs (5 to 13 atoms): 15 to 181 s each on 4 vCPUs (AMD EPYC).", "search by a learned potential (OrbMol-v2) plus a model of solvation, 2 runs (5 atoms): 15 to 72 s each on 4 vCPUs (AMD EPYC).", "def2-TZVPD single points in PySCF, in four functionals in SMD water, and in ωB97M-V also in C-PCM and a vacuum, 5 runs (30 atoms): 770 to 1,604 s each on 8 vCPUs (AMD EPYC, Intel Xeon).", "def2-TZVPD single points in PySCF, in four functionals in SMD water, and in ωB97M-V also in C-PCM and a vacuum, 5 runs (5 to 17 atoms): 25 to 352 s each on 4 vCPUs (AMD EPYC, Intel Xeon)."]}